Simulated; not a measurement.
{"formula": "MnPt2Zn", "space_group": "I4/mmm", "property": "magnetic moments under pressure", "method": {"name": "r²SCAN, from cells of slightly less and more volume with the shape and atoms relaxed, at 0 K", "program": "dft", "known_error": "In our tests of r²SCAN on three strongly magnetic metals, the net moment's fall with pressure was within 12% of the measured one in two of them, but three times too small in YFe₂, and in 29 crystals whose d ln m/d ln V was 1 or more, another meta-GGA found no magnetic order in half, and typically differed by a factor of two in the rest."}, "notes": ["The values leave out spin–orbit coupling.", "The remaining notes are on the crystal's structure and ground state.", "r²SCAN can give a metal moments that are too large, or that the real one lacks, and can choose the wrong order."], "values": {"log_moment_slope_with_log_volume": 0.42, "hydrostatic_bulk_modulus_GPa": 186}, "structure": {"cell": {"a": 4.033, "c": 7.105}, "sites": [["Mn", "2a", 0, 0, 0], ["Pt", "4d", 0, 0.5, 0.25], ["Zn", "2b", 0, 0, 0.5]], "relaxed_in": "r²SCAN", "starting_structure": "a calculated one from the Open Quantum Materials Database"}, "ground_state": {"method": "r²SCAN", "program": "dft", "energy_above_hull_meV_per_atom": 0, "magnetic_order": "antiferromagnetic"}, "notes_on_the_results": {"notes": ["With 2% less and more volume (steps of 0.02 in ln V), and the shape and atoms relaxed, in the same magnetic order, the pressure changes by +3.91 and −3.54 GPa, which is a bulk modulus of 186 GPa. Each 1% of volume changes a by 0.31% and c by 0.37%.", "The integral of the spin density's size, which is 1.13 μB per atom, changes by −0.85% when squeezed and by +0.81% when stretched, so d ln m/d ln V is 0.42."]}, "run_times": {"this_property": ["r²SCAN relaxation in a fixed cell, 7 runs (8 atoms, 720 k-points, spin-polarised, 1 step): 7 to 15 s each on 16 vCPUs (AMD EPYC), summing to 75 s."]}}